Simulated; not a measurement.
{"property": "XPS core-level shifts at a defect", "host": "α-Al₂O₃", "formula": "Al2O3", "space_group": "R-3c", "defect": "Pd on a site of Al", "symbol": "Pd_Al(+1)", "charge": 1, "series": ["Core-level shifts of the host's atoms around a guest on a site of Al in α-Al₂O₃"], "method": "Every value is calculated by DFT, and not measured, in the plane-wave PAW program VASP 6.6.1. The cell has 190 sites, on a lattice from r²SCAN in our DFT code, with one mean-value k-point, a cutoff of 410 eV and the PAW files Al_GW, O and Pd. The start is the lowest state of this charge in an earlier search of many sites, shapes and spins, in r²SCAN and HSE06. Its relaxation is in the meta-GGA r²SCAN, as a closed shell. That state's bonds, charges and core levels are used to choose at most three atoms, within 5.5 Å of the defect. On that structure, r²SCAN, the screened hybrid HSE06 and the GGA PBEsol give each one's binding energy as the difference of two total energies (ΔSCF), without and with a whole core hole. Its electron leaves the cell, the valence electrons relax, and the atoms and the other core electrons are held. The hole has no spin, and there is no spin–orbit coupling. Such an energy holds a constant of the PAW file, so only its shift is given, from a reference in the same supercell. Our own code aligns each cell with the perfect one by its far atoms' core levels, and takes out the potential of a charged defect's images, as Kumagai and Oba's point charges (Phys. Rev. B 89, 195205) in the crystal's calculated static permittivity. Bader charges are from critic2, with the smooth valence density summed in the whole density's basins, so they can differ from all-electron ones. The warm-ups start from neutral atoms' density, which in a charged cell draws a harmless warning from VASP's mixer (BRMIX).", "definitions": "A positive shift is to a higher binding energy. It's that between two peaks of one sample, with one Fermi level, in the limit of few defects. A defect that moves the Fermi level also moves all the peaks together, which isn't counted. A charged defect's own potential is counted, with no screening by free carriers or by a nearby defect of the other sign. The initial-state part is from the Kohn–Sham core level in the ground state, and the screening part is the rest, which is negative where the electrons screen the hole better than at the reference. The final state is the one that an SCF with a closed shell reached, and there are no satellites, widths or intensities. Few atoms lie beside a dilute defect, so a shift doesn't show that its peak could be seen. A small v is a vacancy.", "lab_check": "This method missed its lab check, whose mark was a mean miss of 25%. On 36 shifts of a host's atom with one or two known bonds changed, r²SCAN's mean miss was 0.63 eV, or 56% of the measured shifts' mean size (59% in HSE06 and 52% in PBEsol). Of the 34 that were measured at 0.3 eV or more, it gave 33 the right sign and 1 almost no shift, but it gave the smaller shift of Si–H in silicon the wrong sign. All are lines of O, C, Si, Ge or As, so no metal's line was checked, and none was measured at a lone defect in a bulk crystal. They are of the same bond at a surface, at an interface or in a film, where its strain, screening and charge differ. Our shift was too large in 13 of the 14 where our defect was charged (mostly O–H), and too small in 15 of the 22 where it was neutral. On 6 shifts between two forms of a guest, mostly in heavily doped or implanted samples, r²SCAN's mean miss was 2.55 eV (89%), with every sign right. Most of that miss is from two shifts in SiO₂ between forms of opposite charge, which it made about 2.5 times too large.", "known_error": "In our tests in r²SCAN, a cell about twice as large moved 35 shifts at 16 charged defects by a mean 0.02 eV (1.5% of their mean size) and at most 0.08, and 12 shifts at 6 neutral ones by a mean 0.04 eV (6%) and at most 0.15, at a deep defect in silicon. A cutoff of 600 eV with harder PAW files for the light elements moved 20 shifts by a mean 0.01 eV (0.7%). Like atoms' core levels in the perfect cells differ by up to 0.04 eV, and mostly by under 0.01, so a shift of under 0.1 eV means little. Searching 47 defects again, with three times the random moves, found a state that was over 0.1 eV lower at 5 of their 154 stable charges (3%), all in oxides.", "notes": ["Pd's own line isn't given, as this defect is the reference for Pd's other forms in this crystal.", "In our tests on a few gas molecules, the frozen core of this PAW file for Al put two Al 2p shifts a mean 0.15 eV (12%) off all-electron ΔSCF's in PySCF."], "lines": [{"line": "O 1s", "atom": "O4", "which": "the O whose bonds the defect changes most, or one of several such, which is on or near a site of its own, 2.0 Å from the nearest part of the defect", "neighbours_in_r²SCAN": "3 Al at 1.86 to 1.98 Å and 1 Pd at 1.98 Å", "Bader_charge_in_r²SCAN_e": -1.38, "against": "the line of O in the perfect crystal", "shift_eV": {"r²SCAN": 0.45, "HSE06": 0.54, "PBEsol": 0.48}, "agreement_between_methods": "The three methods agree on the sign. They span 0.09 eV, or 18% of their mean size.", "parts_in_r²SCAN_eV": {"initial_state": 1.25, "screening": -0.8}, "alignment_and_images_included_in_r²SCAN_eV": 0.38, "reference_sites_in_r²SCAN": [{"neighbours": "4 Al at 1.86 to 1.97 Å", "Bader_charge_e": -1.67}]}, {"line": "O 1s", "atom": "O7", "which": "of the O at and around the defect, the one with the largest initial-state shift, which is on or near a site of its own, 2.0 Å from the nearest part of the defect", "neighbours_in_r²SCAN": "3 Al at 1.89 to 2.04 Å and 1 Pd at 1.99 Å", "Bader_charge_in_r²SCAN_e": -1.38, "against": "the line of O in the perfect crystal", "shift_eV": {"r²SCAN": 0.72, "HSE06": 0.83, "PBEsol": 0.72}, "agreement_between_methods": "The three methods agree on the sign. They span 0.11 eV, or 15% of their mean size.", "parts_in_r²SCAN_eV": {"initial_state": 1.59, "screening": -0.87}, "alignment_and_images_included_in_r²SCAN_eV": 0.38, "reference_sites_in_r²SCAN": [{"neighbours": "4 Al at 1.86 to 1.97 Å", "Bader_charge_e": -1.67}]}, {"line": "Al 2p", "atom": "Al8", "which": "of the Al at and around the defect, the one with the largest initial-state shift, which is on or near a site of its own, 2.7 Å from the nearest part of the defect", "neighbours_in_r²SCAN": "6 O at 1.82 to 2.04 Å", "Bader_charge_in_r²SCAN_e": 2.51, "against": "the line of Al in the perfect crystal", "shift_eV": {"r²SCAN": 0.68, "HSE06": 0.72, "PBEsol": 0.65}, "agreement_between_methods": "The three methods agree on the sign. They span 0.07 eV, or 10% of their mean size.", "parts_in_r²SCAN_eV": {"initial_state": 0.74, "screening": -0.06}, "alignment_and_images_included_in_r²SCAN_eV": 0.38, "reference_sites_in_r²SCAN": [{"neighbours": "6 O at 1.86 to 1.97 Å", "Bader_charge_e": 2.51}]}], "structure_in_r²SCAN": {"shape": "One Pd lies on a 6-fold site of Al, with 6 O at 1.98 to 1.99 Å.", "largest_force_eV_per_Å": 0.02, "nearest_and_most_shifted_atoms": {"columns": "atom, x, y and z (Å from the defect's middle), Bader charge (e), and initial-state shift (eV; Al 2p and O 1s) from its own site in the perfect crystal, or for one of the defect's own atoms from its reference", "rows": ["Pd1 0.000 0.000 0.000 +1.40 –", "O2 -0.963 -1.456 0.931 -1.38 +1.25", "O3 1.742 -0.106 0.931 -1.38 +1.25", "O4 -0.779 1.562 0.931 -1.38 +1.25", "O5 -1.505 -0.035 -1.302 -1.38 +1.59", "O6 0.722 1.322 -1.302 -1.38 +1.59", "O7 0.784 -1.286 -1.302 -1.38 +1.59", "Al8 0.000 0.000 -2.683 +2.51 +0.74", "Al9 -2.429 -1.415 -0.396 +2.51 +0.45", "Al10 -0.011 2.812 -0.396 +2.51 +0.45", "Al11 2.440 -1.396 -0.396 +2.51 +0.45", "O12 -3.103 -0.118 0.910 -1.67 +0.40", "O13 1.449 2.747 0.911 -1.67 +0.40", "O14 1.654 -2.628 0.910 -1.67 +0.40", "Al15 0.020 -2.783 1.780 +2.51 +0.32", "Al16 2.400 1.409 1.781 +2.51 +0.31"]}, "primitive_cell_Å": ["-4.7596 0.0000 0.0000", "2.3798 -4.1219 0.0000", "-2.3798 1.3740 4.3321"], "supercell_matrix": [[-2, -3, -1], [0, 2, -1], [3, 0, -1]], "nearest_image_Å": 12.7}, "run_times": ["r²SCAN relaxation in VASP, with core levels and a triplet's single point (190 atoms): 661 s on 16 vCPUs (Intel Xeon).", "r²SCAN relaxation of the perfect cell in VASP, with core levels and Bader charges (190 atoms): 284 s on 16 vCPUs (AMD EPYC).", "r²SCAN single point in VASP, and its Bader charges in critic2, 2 runs (190 atoms): 226 to 289 s each on 16 vCPUs (AMD EPYC).", "r²SCAN single points without a core hole and with each, in VASP, from a semilocal warm-up, 3 runs (190 atoms): 305 to 787 s each on 16 vCPUs (AMD EPYC, Intel Xeon).", "HSE06 single point without a core hole, in VASP, from a semilocal warm-up, 2 runs (190 atoms): 979 to 1,253 s each on 16 vCPUs (AMD EPYC).", "HSE06 single point with a core hole, in VASP, from a semilocal warm-up, 5 runs (190 atoms): 815 to 1,296 s each on 16 vCPUs (AMD EPYC, Intel Xeon).", "PBEsol single points without a core hole and with each, in VASP, from a semilocal warm-up, 3 runs (190 atoms): 177 to 445 s each on 16 vCPUs (AMD EPYC).", "PBEsol single point without a core hole, in VASP, from a semilocal warm-up (190 atoms): 63 s on 16 vCPUs (Intel Xeon)."]}